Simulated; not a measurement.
{"material": "amorphous Zn₃₆Sn₃₁In₂₀W₁₃ oxide", "nominal_atomic_percent": {"In": 7.49, "O": 62.55, "Sn": 11.61, "W": 4.87, "Zn": 13.48}, "how_its_cells_were_made": "The learned potential PET-MAD-S 1.6 cooled 6 melts of about 102 atoms (starting temperature 3300 to 3900 K) at 72 to 85 K/ps, with its pressure corrected to DFT's, to 45% of their starting temperature, and then to 300 K in a few ps. VASP, in r²SCAN+rVV10 without spin, then relaxed each glass's atoms and volume at 0 K. Springs kept the hot anions from pairing. So fast a quench leaves more disorder than a real glass has, and the composition may really crystallise or unmix.", "cell": "Number 4 of 6. One cell's values scatter about the glass's.", "atoms_in_the_cell": {"In": 8, "O": 65, "Sn": 12, "W": 5, "Zn": 14}, "structure": {"method": "A learned potential's quench, last relaxed in r²SCAN+rVV10 by our DFT code.", "cubic_cell_side_angstrom": 11.024, "positions_angstrom": {"In": [[0.08, 7.47, 6.94], [10.01, 0.32, 4.73], [7.12, 1.83, 6.27], [6.51, 2.65, 9.94], [7.14, 4.83, 4.63], [7.2, 2.19, 2.88], [2.69, 5.3, 5.98], [1.82, 2.05, 6.05]], "O": [[0.37, 0.55, 3.02], [10.16, 9.43, 3.98], [5.37, 5.73, 3.87], [4.1, 7.73, 2.61], [7.09, 9.03, 2.71], [8.38, 1.93, 9.61], [7.66, 7.15, 7.9], [5.58, 0.44, 5.63], [10.77, 2.08, 0.3], [3.38, 1.17, 1.37], [8.78, 3.7, 3.98], [3.02, 10.37, 4.69], [5.93, 2.4, 0.91], [8.03, 0.68, 4.17], [11.01, 1.14, 6.32], [8.58, 2.33, 1.44], [1.27, 4.54, 9.81], [9.21, 8.39, 10.55], [7.83, 6.63, 3.9], [1.0, 3.97, 6.11], [5.05, 8.89, 4.56], [9.45, 7.92, 5.9], [2.27, 1.47, 9.82], [4.36, 3.51, 9.76], [7.12, 10.87, 0.32], [10.97, 6.13, 4.37], [6.73, 4.94, 6.67], [1.99, 3.22, 0.88], [2.41, 5.79, 1.56], [0.94, 9.86, 0.34], [3.04, 0.81, 7.2], [5.84, 2.56, 7.84], [6.19, 2.89, 4.59], [2.83, 2.21, 4.31], [9.2, 5.46, 9.89], [10.17, 7.79, 1.97], [4.26, 6.25, 7.28], [6.18, 8.24, 10.77], [0.12, 2.68, 8.67], [2.77, 5.62, 3.99], [0.28, 7.19, 10.49], [6.67, 4.86, 9.35], [1.65, 6.28, 7.57], [7.14, 9.73, 8.46], [5.65, 0.55, 2.9], [8.65, 3.13, 7.23], [9.83, 8.95, 8.02], [8.0, 6.75, 0.94], [3.38, 7.16, 10.07], [10.41, 5.19, 1.32], [7.31, 9.13, 5.72], [4.16, 9.88, 0.2], [5.15, 0.8, 9.75], [0.48, 3.5, 3.25], [4.3, 9.2, 7.94], [9.36, 10.35, 1.34], [8.56, 0.33, 6.8], [2.55, 7.83, 5.58], [5.08, 5.87, 1.02], [4.22, 3.76, 2.51], [1.75, 8.79, 2.94], [3.5, 3.59, 7.16], [10.04, 5.59, 7.26], [10.17, 0.09, 9.55], [1.32, 8.8, 8.33]], "Sn": [[3.94, 1.89, 8.54], [8.3, 5.1, 7.98], [3.06, 7.69, 8.19], [6.55, 10.28, 4.25], [9.05, 0.87, 0.13], [5.13, 4.58, 7.91], [0.08, 9.71, 2.2], [5.23, 0.44, 0.89], [9.59, 7.49, 3.94], [9.72, 1.46, 7.98], [7.78, 8.97, 0.82], [10.92, 9.21, 9.74]], "W": [[9.74, 6.48, 0.26], [3.14, 8.69, 4.12], [1.1, 2.78, 10.4], [4.05, 5.51, 2.53], [8.1, 8.79, 7.32]], "Zn": [[1.03, 5.37, 2.89], [3.97, 3.06, 0.71], [5.45, 9.7, 9.47], [10.5, 4.23, 4.89], [4.57, 1.67, 4.3], [0.47, 4.53, 7.95], [9.94, 3.4, 2.22], [4.3, 7.97, 0.62], [2.49, 10.91, 0.22], [1.95, 6.11, 10.75], [6.47, 6.29, 10.73], [1.72, 2.01, 2.76], [6.12, 7.51, 3.53], [4.14, 10.38, 6.45]]}}, "density": {"method": "The volume that VASP's r²SCAN+rVV10 gave after the learned potential's quench.", "known_error": "It was 4% from the measured density (root mean square) in 45 oxide glasses and dense films.", "g_per_cm3": 6.47}, "thermal_conductivity": {"method": "Calculated by the harmonic theory of Allen and Feldman, in r²SCAN+rVV10 without spin, by our plane-wave PAW DFT code. That relaxed the cell's atoms again at its volume, to 0.003 eV/Å, and found its force constants by perturbation theory, at 500 eV and Γ. They were interpolated to 4×4×4 wavevectors, with the long-ranged forces of the Born charges. A mode's diffusivity sums its couplings to the others by the heat flux, and we gave that sum's delta function a Gaussian's standard deviation of 0.96 meV, which is four spacings of the lower half of the modes. The modes have Bose–Einstein statistics, and the structure is frozen at every temperature. Anharmonicity, the long free paths of sound waves, any electrons' heat and a film's interfaces are left out.", "known_error": "It usually reads low, and it failed its check on films. For about 55 bulk oxide glasses at room temperature, it gave a median 0.8 of the measured value, and 0.65 to 1.1 for eight in ten. About a quarter of those were measured as diffusivities, which we multiplied by our own heat capacities. For 19 oxide and nitride films the median was 0.8 too, but that range was 0.5 to 1.6, and it predicted the changes between one laboratory's films no better than assuming none. In–Zn and In–Ga–Zn oxides read 0.45 to 0.75, and no oxide of Hf or Zr could be checked. Other temperatures are nearly unchecked, and the cold values can be much lower still, as Si₃N₄'s was at 100 K.", "at_300_k_w_per_m_k": 0.742, "along_x_y_and_z_at_300_k_w_per_m_k": [0.796, 0.711, 0.719], "by_temperature_w_per_m_k": {"100 K": 0.422, "150 K": 0.551, "200 K": 0.639, "250 K": 0.7, "300 K": 0.742, "400 K": 0.795, "500 K": 0.824, "600 K": 0.841}}, "dielectric_response": {"method": "Perturbation theory in r²SCAN+rVV10 by our DFT code, on a shifted 2×2×2 mesh, with the ions' part from the harmonic modes at Γ. One soft mode can dominate that part in a cell.", "known_error": "These weren't themselves checked against measurements. In 356 oxide cells both constants were a median 2% above those of a method in VASP, whose static constant erred by about 25% against measured oxides. That one was 1.6 to 1.8 times too high for five of nine films with much La or Zr, and only 0.4 to 0.6 of the four highest measured constants, those of Nb₂O₅, SrTa₂O₆, LaLuO₃ and a bismuth borate.", "electronic_dielectric_constant": 4.25, "static_dielectric_constant": 14.3, "mean_born_charges_e": {"In": 3.28, "O": -2.11, "Sn": 4.19, "W": 5.77, "Zn": 2.27}}, "run_times": ["r²SCAN+rVV10 relaxation, perturbation theory with a field and Allen–Feldman sums in our DFT code (104 atoms): 683 s on 16 vCPUs (AMD EPYC)."]}